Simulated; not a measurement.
{"formula": "Bi2TeSe2", "space_group": "Immm", "property": "refractive index and optical absorption", "method": {"name": "r²SCAN+rVV10 by independent particles, moved to HSE06's gap, without excitons, local fields, phonons or spin–orbit coupling", "program": "dft", "known_error": "In our test on PbTe, whose gap spin–orbit coupling nearly closes, this method falsely made it a solar cell of 28% efficiency."}, "notes": ["If p, d or f levels of Bi and Te form a band edge, spin–orbit coupling mixes them, which can shrink the spread between polarisations.", "The onsets share the error of HSE06's gap. In our tests on 56 compounds of Tl, Pb or Bi, HSE06 without spin–orbit coupling missed the measured gap by 0.5 eV on average, and was usually too wide.", "Coordinates of k are in the reciprocal axes of the conventional cell.", "The remaining notes are on the crystal's structure and ground state.", "Without spin–orbit coupling, the gap in r²SCAN+rVV10 of a compound of Pb, Bi or Po can be far wider than the real one, as it is in PbTe and Bi₂Te₃.", "With spin–orbit coupling a gap in r²SCAN+rVV10 is usually too narrow, so it needn't be nearer the real one than the gap without."], "caution": "Some of these results are doubtful; see the notes after them.", "values": {"refractive_index_at_long_wavelengths": 4.74, "electronic_permittivity": 22.5, "refractive_index_at_589_nm": 6.19, "refractive_index_at_589_nm_by_polarisation": {"along a": 6.25, "along b": 6.93, "along c": 5.31}, "birefringence_at_long_wavelengths": 0.481, "birefringence_at_589_nm": 1.619, "abbe_number": null, "onset_of_direct_absorption_at_1_per_μm_eV": 0.84, "onset_above_band_gap_eV": 0.16, "onset_of_direct_absorption_at_10_per_μm_eV": 1.28, "direct_absorption_at_589_nm_per_μm": 74, "efficiency_of_an_ideal_solar_cell_0.5_μm_thick_by_direct_absorption_percent": 20.6}, "structure": {"cell": {"a": 4.267, "b": 5.841, "c": 13.392}, "sites": [["Bi", "4i", 0, 0, 0.1681], ["Te", "2b", 0, 0.5, 0.5], ["Se", "4j", 0.5, 0, 0.3177]], "relaxed_in": "r²SCAN+rVV10", "starting_structure": "a calculated one from the Alexandria database"}, "ground_state": {"method": "r²SCAN+rVV10", "program": "dft", "energy_above_hull_meV_per_atom": 110, "magnetic_order": "none"}, "notes_on_the_results": {"notes": ["Spin–orbit coupling takes much of HSE06's gap, so this spectrum, which lacks it, may be far from the real one.", "Every transition is moved up by 0.20 eV, which makes the least direct gap 0.68 eV, as in HSE06. That is also its band gap.", "The transition across r²SCAN+rVV10's least direct gap, at the zone-boundary point k = (0.5, 0.5, 0), is allowed: its Kane energy 2|p|²/m is 1.37 eV, as a mean over polarisations (0.91 along a, 3.2 along b and 0.00 along c).", "Some polarisation reaches 1 per μm at 0.72 eV, and at 1.04 eV all of them do, a spread of 0.32 eV. By axis, it is first reached at 1.03 eV along a, 0.72 eV along b and 1.04 eV along c.", "Up to 8 eV, the mean ε₂, smoothed, has a peak of 42 at 2.4 eV.", "Light of 589 nm lies above the direct gap, so the index there is the real part of a complex one, which we haven't tested and which can change fast with the wavelength. The mean index doesn't rise from 656 nm to 486, where it is 6.13 and 4.45, so it has no Abbe number.", "Sunlight (AM1.5G) offers 61.1 mA/cm² above the band gap of 0.68 eV, of which a film 500 nm thick on a mirror, with no reflection at its front, absorbs 55.7. With only the radiative loss of a perfect absorber with that gap, a film's efficiency would be 20.6%.", "Spin–orbit coupling, which is left out, leaves little or no band gap, and may move the onsets too. A solar cell's efficiency could be far from this one.", "The remaining notes are on the crystal's structure and ground state.", "Another structure of this formula, one from the Materials Project in space group R3m, lies 109 meV per atom below the crystal."]}, "run_times": {"this_property": ["HSE06 single point with band energies (5 atoms, 135 k-points, bands at 9 k-points): 22 s on 16 vCPUs (AMD EPYC).", "r²SCAN+rVV10 single point with independent-particle optics, 2 runs (5 atoms, 200 k-points): 19 s (1 k-point for the optics, 8 empty bands) and 2.4 min (30 empty bands) on 4 vCPUs (AMD EPYC).", "Together these used 17 vCPU-minutes."]}}